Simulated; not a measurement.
{"formula": "Ti6O", "space_group": "P-31c", "property": "core-level binding energy in X-ray photoemission", "of": {"line": "O 1s"}, "method": {"name": "HSE06 without the valence electrons' spin–orbit coupling, with a core electron lifted to the Fermi level on one atom in a supercell of 42 atoms, and the valence electrons relaxed (ΔSCF)", "program": "dft", "known_error": "In our tests without moments, this calculation in HSE06 missed 25 measured lines of B to Ti by 0.45 eV on average, mostly on the low side."}, "notes": ["The energies are the calculation's own, with no measured line to set their scale. In the supercell, the DFT code's search for a lower state of the electrons was off. Satellites, vibrations and surfaces are left out."], "structure": {"cell": {"a": 5.103, "c": 9.444}, "sites": [["Ti", "12i", -0.005, 0.3316, 0.619], ["O", "2c", "1/3", "2/3", 0.25]], "relaxed_in": "r²SCAN", "starting_structure": "a measured one from the Crystallography Open Database"}, "values": {"binding_energy_from_the_fermi_level_eV": 531.41, "counted_from": "the Fermi level"}, "ground_state": {"method": "r²SCAN", "program": "dft", "energy_above_hull_meV_per_atom": 0, "magnetic_order": "none"}, "notes_on_the_results": {"notes": ["The same calculation in plain r²SCAN gives 531.88 eV. Part of that difference is the core's own, and alike in all of the element's crystals."]}, "run_times": {"this_property": ["HSE06 single point (14 atoms, 144 k-points): 79 s on 16 vCPUs (AMD EPYC).", "HSE06 ΔSCF core-level binding energy from a ground state and a spin-polarised core-hole run (42 atoms, 48 k-points): 23 min on 32 vCPUs (AMD EPYC).", "r²SCAN single point (14 atoms, 144 k-points): 13 s on 4 vCPUs (AMD EPYC).", "r²SCAN ΔSCF core-level binding energy from a ground state and a spin-polarised core-hole run (42 atoms, 48 k-points): 84 s on 16 vCPUs (AMD EPYC).", "Together these used 13 vCPU-hours."]}}